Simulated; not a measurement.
{"material": "amorphous Zr₇₇Ti₁₆B₇", "nominal_atomic_percent": {"B": 7.0, "Ti": 16.0, "Zr": 77.0}, "how_its_cells_were_made": "The learned potential PET-MAD-S 1.6 cooled 6 melts of about 100 atoms (starting temperature 3700 to 4200 K) at 110 to 1000 K/ps, with its pressure corrected to DFT's, to 45% of their starting temperature, and then to 300 K in a few ps. VASP, in r²SCAN at one k-point, without spin, then relaxed each glass's atoms and volume at 0 K. So fast a quench leaves more disorder than a real glass has, and the composition may really crystallise or unmix.", "cell": "Number 3 of 6. One cell's values scatter about the glass's.", "atoms_in_the_cell": {"B": 6, "Ti": 16, "Zr": 76}, "structure": {"method": "A learned potential's quench, relaxed in r²SCAN by VASP.", "cubic_cell_side_angstrom": 12.79, "positions_angstrom": {"B": [[3.75, 5.14, 5.25], [8.67, 2.39, 9.65], [4.26, 2.2, 8.99], [7.84, 0.97, 10.06], [10.35, 8.0, 8.92], [11.78, 3.42, 0.49]], "Ti": [[4.59, 2.65, 11.26], [6.46, 2.77, 8.98], [4.03, 12.41, 2.6], [7.52, 2.75, 11.6], [5.31, 11.01, 0.05], [8.13, 0.74, 7.78], [10.29, 6.19, 7.52], [8.28, 4.7, 9.6], [10.49, 6.34, 10.38], [9.58, 9.82, 2.87], [2.75, 0.67, 9.65], [9.31, 2.05, 0.84], [12.51, 7.29, 5.7], [4.61, 7.23, 5.78], [4.81, 4.58, 7.32], [0.69, 11.19, 1.17]], "Zr": [[1.14, 3.95, 1.56], [8.03, 12.38, 12.23], [1.73, 9.8, 9.18], [9.5, 1.51, 5.03], [12.57, 8.96, 3.01], [8.27, 11.31, 9.52], [3.3, 4.87, 12.49], [6.33, 0.99, 1.06], [12.36, 4.41, 6.16], [6.49, 5.52, 4.53], [6.59, 10.75, 2.57], [4.72, 2.9, 4.65], [12.51, 4.55, 9.16], [12.15, 5.95, 2.94], [10.02, 9.22, 10.9], [6.46, 10.25, 7.42], [3.09, 10.41, 11.54], [1.24, 12.05, 7.22], [0.48, 12.08, 11.09], [1.99, 9.04, 6.36], [4.49, 7.8, 8.5], [3.11, 0.47, 5.14], [2.8, 4.24, 9.61], [11.59, 12.28, 3.41], [7.3, 6.07, 7.19], [12.7, 7.49, 8.8], [1.35, 1.02, 2.55], [2.26, 6.01, 7.09], [12.67, 5.61, 12.14], [5.91, 9.58, 10.49], [10.7, 12.58, 7.37], [8.57, 11.36, 5.36], [6.36, 0.4, 4.34], [11.83, 10.22, 5.79], [0.93, 2.67, 11.59], [12.77, 1.5, 8.85], [10.11, 3.04, 7.77], [9.92, 4.77, 1.25], [4.08, 2.52, 1.74], [5.57, 0.14, 10.26], [12.69, 1.4, 5.62], [2.42, 2.62, 7.16], [8.01, 6.98, 2.27], [11.74, 10.47, 8.94], [1.74, 7.22, 1.13], [5.55, 5.53, 10.43], [2.46, 7.14, 10.86], [7.37, 3.12, 6.18], [10.08, 7.69, 4.51], [0.27, 9.01, 11.81], [8.86, 12.62, 2.45], [3.92, 11.02, 8.15], [10.25, 0.58, 10.34], [4.61, 10.47, 4.96], [10.49, 3.46, 11.2], [4.05, 5.3, 2.76], [1.59, 11.08, 4.05], [1.74, 3.87, 4.36], [5.18, 0.84, 7.16], [7.9, 9.36, 0.28], [7.26, 8.52, 4.95], [2.95, 0.5, 12.69], [9.46, 9.31, 7.25], [9.57, 4.77, 4.75], [11.44, 2.74, 3.09], [11.84, 0.97, 0.49], [5.11, 8.11, 2.95], [3.12, 9.86, 1.68], [6.28, 4.74, 0.72], [2.22, 7.2, 4.11], [10.69, 7.89, 0.79], [7.54, 3.16, 3.02], [5.06, 7.66, 12.75], [7.91, 7.67, 9.41], [8.23, 6.41, 12.04], [10.77, 11.05, 0.25]]}}, "density": {"method": "The volume that VASP's r²SCAN gave after the learned potential's quench.", "known_error": "Against 31 measured amorphous metals it was 3% high on average, and its root-mean-square error in a change was 9%.", "g_per_cm3": 6.16}, "resistivity": {"method": "Calculated by the Kubo–Greenwood formula, in r²SCAN without spin, by our plane-wave PAW DFT code, at 500 eV on a shifted 3×3×3 mesh. The formula's delta function is broadened to a half-width of 0.1 eV at 1/e of its height. The conductivity is averaged over the axes. The structure is VASP's relaxed one, with no thermal motion, so the temperature enters only by the Fermi function. Spin–orbit coupling, localisation beyond the cell, and a real sample's impurities, voids and surfaces are left out.", "known_error": "It narrowly missed our bar on 93 measured amorphous metals with under 40% of Mn, Fe and Co. It was about 10% low on average, and the root-mean-square error of the logarithm was 26% (32% among films), against 53% for one constant. By a split made afterwards, the 71 that are based on transition metals give 21% against 28%, with 83% of clearly different pairs in the right order, where our bar is 85%. All ten that measure over 300 µΩ cm came out at 0.4 to 0.7 of that. Only one of the 93 held nitrogen, and none was a boride or phosphide of an early transition metal.", "at_300_k_microohm_cm": 166.0, "at_other_broadenings_microohm_cm": {"0.05 eV": 174.0, "0.2 eV": 158.0, "0.4 eV": 150.0}, "notes_on_the_results": {"cautions": ["Among the checked alloys that were calculated at 100 to 200 µΩ cm, one constant did as well as this method (22%), so a small difference from another such alloy may not be real."]}}, "density_of_states": {"method": "Our sums over the same levels, in r²SCAN without spin, by our plane-wave PAW DFT code, each broadened by exp(−x²/s²) with s = 0.15 eV, and counting both spins.", "known_error": "It wasn't checked against measurements. A measured Sommerfeld coefficient is larger than the bare one, by the electrons' coupling to vibrations and spins.", "at_the_fermi_level_per_ev_and_atom": 1.1}, "run_times": ["r²SCAN ground state and Kubo–Greenwood sums in our DFT code (98 atoms): 336 s on 16 vCPUs (AMD EPYC)."]}